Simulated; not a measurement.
{"film": "amorphous InGaZnO₄", "defect": "one H in an oxygen vacancy", "series": "Single H atoms in oxygen vacancies in amorphous InGaZnO₄, from site to site", "method": "Plane-wave PAW DFT in our DFT code, at the one k-point (¼, ¼, ¼) and at the film's own fixed lattice. r²SCAN found the structures, with the middle of a smooth cutoff at 330 eV in the searches and then at 540 eV. HSE06, DD-PBE0 and HISS are single points at those structures, at 510 eV. DD-PBE0 has 1/ε∞ = 0.276 of exact exchange, by the film's calculated ε∞, and HISS is a double range-separated hybrid. An even number of electrons was relaxed without spin, and then tested for a lower magnetic state in r²SCAN, but in the hybrids only at saddles with a narrow gap. \"HSE06, relaxed\" is no single point, but has each structure converged again in HSE06. At each charge DFT relaxed starting structures about the site, and for a full shell that stayed there a learned potential proposed more. The lowest form at the site was taken, which needn't be the lowest in the cell. Where hops were searched, it then settled, step by step, into any lower minimum that it reaches with its electrons kept, either over less than 0.2 eV or, if that minimum is no hop away, by a way no higher than its lowest hop. Values are for the settled form unless they say otherwise. Only forms with the H on metal were searched, and a hydroxyl beside trapped electrons may lie lower. Further electrons count as the defect's if a metal within 4.2 Å of the H has a good share of them, so their trap may be a new bond beside it. Some starts at −1 moved metals or an O by 1 to 3 Å to make room for one, and how fast such a form arises is unknown. The learned potential followed up only the first round of those starts, and only where that gave a new or lower form. A formation energy has the Fermi level at the conduction edge, counts O from ½O₂ and H from ½H₂ at rest, and has Kumagai and Oba's correction for a charge's images. A level (q/q′) is the Fermi level at which those charges tie. Levels are counted from the same method's conduction edge in the perfect cell, with its atoms at rest, so a negative one is in the gap and a positive one in the band. That edge is at Γ, from a 2×2×2 mesh. Electrons that spread over more than a quarter of the atoms are the band's, and give no value. Atoms' shares and charges, lengths and harmonic wavenumbers are r²SCAN's. A free energy adds the ideal gas and three modes for each atom that comes or goes, and no other change in the film's vibrations or edges. To see whether the glass itself had relaxed, each full shell's form was undone, with any missing O put back in the best of up to 25 holes. A form one hop away wasn't, and may include such a gain. It's the end of one of the lowest few hops, and others may end lower. In, Ga and Zn count as bonded to O within 2.65, 2.35 and 2.5 Å, and to H within 2.45, 2.2 and 2.25. A bond to O is broken or made if it passes that by 0.15 Å on both sides. Coordinates are in Å from the O, the vacant site, the H or the middle of two H.", "film's_making": "The film is modelled by 8 cubic, periodic and stoichiometric cells of 168 atoms, with no surface and no hydrogen of their own. A learned potential cooled each from a melt, at 10 K/ps from 1,900 to 700 K, at no pressure. r²SCAN relaxed the cells to zero pressure, though a cube keeps a shear stress of about 1 GPa, and aged them: it put a vacancy (neutral, and +2) or a proton at each O, or a hydride beside each metal atom, relaxed, undid that and relaxed again, and kept any form that was over 0.04 eV lower with no O–O or metal–metal bond. A wider search can still find lower ones. A sputtered or ALD film isn't made so, and its structure may differ.", "known_errors": "At 34 sites r²SCAN's search was repeated with twice the effort and another seed. Of their 60 forms, 49 kept their energy within 0.05 eV. Seven came out lower, by up to 0.4 eV (about 30% of r²SCAN's gap), and four higher, by up to 0.75. Forms in five compositions were relaxed again in cells eight times as large, in r²SCAN at the lower cutoff and with no new search. Some bare vacancies then gave their electrons to the band, and fell by 0.4 to 1.5 eV (30% of r²SCAN's gap or more), so the small cell can hold forms that a film wouldn't. They were all three neutral ones whose filled level lay within 0.3 eV of the conduction edge, three of 13 from there to 0.7, and seven of nine at +1 within 0.6, but none of 13 deeper forms. With electrons kept at the defect, 39 levels moved by 0.05 eV (root mean square; 4% of that gap), and 81 formation energies by 0.06, but 20 others, in which more than five atoms move over 0.5 Å, by 0.18 (15%). At the same structures, 16 r²SCAN levels differed in VASP by 0.04 eV, and 40 formation energies by 0.07 (root mean squares; 3 and 5% of the gap). From each method's conduction edge, 29 levels lay on average 0.57 eV higher in r²SCAN than in the RPA with G₀W₀'s edge, and 0.40 higher in HSE06 (19 and 14% of G₀W₀'s gap). DD-PBE0's and HISS's differed from the RPA's by 2 and 5% of it (root mean squares), though their gaps are 17% wider. Those tests were made before starts that rearrange the film were added at −1. With about twice the starts, that form's energy then stayed within 0.05 eV at 11 of 16 sites, fell at two, by up to 0.7 eV (about half of r²SCAN's gap), and rose at three, by up to 0.5. In cells eight times as large, 20 forms with two electrons trapped beside one H were relaxed again too. Five of the nine whose filled level lay over r²SCAN's conduction edge or within 0.3 eV of it gave them to the band, but none of 11 deeper ones. With their electrons kept, their levels moved by 0.05 eV (root mean square; 3% of r²SCAN's gap). ", "lab_check": "We found no measured thermodynamic level or formation energy of this defect in an amorphous film, so those and their trends with composition are unchecked. In crystalline ZnO, r²SCAN makes H on an O site a shallow donor, as is observed. Five of hydrogen's harmonic wavenumbers in crystalline ZnO and In₂O₃ were 5.3% from measured ones in r²SCAN (root mean square, with the stretches' anharmonicity taken out), which just misses our bar of 5%. This defect's two were 8% low and 5% high. HSE06's gap of amorphous InGaZnO₄ is 21% under measured ones, and DD-PBE0's and HISS's are 8 to 9% over.", "cell": {"atoms": "In24 Ga24 Zn24 O96", "side_Å": 12.93, "film's_density_g/cm³": 5.84}, "site": "cell 2, site 100 (InGaZn), an O that was chosen at random, apart from its cell's others", "that_O_in_the_perfect_film": {"its_metals_(and_how_many_O_each_has)": "Ga at 1.93 Å (5 O), Zn at 1.98 Å (4 O), In at 2.09 Å (5 O)", "Bader_charge_e": -1.27, "electron's_potential_energy_over_the_mean_at_O_eV": -0.11, "atoms_within_3.5_Å_xyz": "O 0.00 0.00 0.00; Ga 1.38 1.26 -0.47; Zn 1.04 -1.52 0.71; In -0.97 0.84 1.65; O 0.52 2.34 0.91; O 2.08 0.04 -1.84; In -2.39 0.71 -1.26; O -0.42 -2.81 1.06; O -2.93 -1.16 -0.47; O -0.55 -2.37 -2.16; O -2.89 1.22 0.87; O 1.04 2.51 -1.87; O 2.33 -1.08 2.08; In -1.79 -2.94 -0.58"}, "cell's_gap_eV": {"r²SCAN": 1.43, "HSE06": 2.58, "DD-PBE0": 3.53, "HISS": 3.49, "HSE06, relaxed": 2.64}, "calculated_static_permittivity_in_the_correction": 13.1, "charges": [{"charge": "+1", "starting_structures": "28", "hydrogen_is": "H on metal", "hydrogen": [{"nearest_O_Å": 2.513, "its_metals": "In at 1.78 Å (5 O), In at 2.31 Å (5 O)", "Bader_charge_e": -0.41}], "from_the_chosen_site_Å": 1.19, "film's_change": {"furthest_move": "O by 1.30 Å", "move_over_0.5_Å": "4 O and 2 Zn", "bonds_broken": "3 In–O and 3 Zn–O", "bonds_made": "1 In–O and 3 Zn–O"}, "atoms_within_3.5_Å_xyz": "H 0.00 0.00 0.00; In -1.67 0.08 -0.59; In -0.30 -0.01 2.30; O 1.49 1.01 1.75; Ga 2.46 0.84 0.23; O 0.12 -2.06 1.67; O -2.18 0.60 1.60; O -1.12 2.64 -0.32; O 1.89 2.05 -1.06; O -1.39 -0.33 -2.65; O 0.18 -2.70 -1.36; O 2.88 -0.50 -1.01; O -2.58 -1.79 0.08", "H's_wavenumbers_cm⁻¹": [1607, 686, 624], "formation_energy_eV": {"r²SCAN": 3.06, "HSE06": 3.01, "DD-PBE0": 3.41, "HISS": 3.46, "HSE06, relaxed": 3.05}, "of_which_the_images'_correction_in_r²SCAN_eV": 0.1, "to_add_for_a_free_energy_eV": {"note": "Those two gases can't be in equilibrium together. In H₂, water sets a far lower potential for O, which wasn't calculated."}}, {"charge": "0", "starting_structures": "9, of which 6 gave electrons to the conduction band", "hydrogen_is": "H on metal", "hydrogen": [{"nearest_O_Å": 2.651, "its_metals": "In at 1.87 Å (5 O), In at 2.09 Å (4 O)", "Bader_charge_e": -0.44}], "trapped_electrons": {"of_the_highest_filled_level": "In with 4 O has 17% (and gains 0.36 e), Zn with 3 O has 14% (and gains 0.22 e)", "closest_of_those_metals": "In–Zn at 2.97 Å, against 3.24 in the perfect film"}, "from_the_chosen_site_Å": 0.94, "film's_change": {"furthest_move": "Zn by 0.61 Å", "move_over_0.5_Å": "1 Zn", "bonds_made": "1 Zn–O"}, "trapped_electrons'_Kohn–Sham_level_eV": {"r²SCAN": 0.12, "HSE06": -0.36, "DD-PBE0": -1.19, "HISS": -0.84, "HSE06, relaxed": -0.5}, "formation_energy_eV": {"r²SCAN": 4.25, "HSE06": 4.16, "DD-PBE0": 4.2, "HISS": 4.53, "HSE06, relaxed": 4.16}}, {"charge": "−1", "starting_structures": "72, of which 36 gave electrons to the conduction band, 7 trapped their charge elsewhere in the film and 5 went to another place or bonding", "hydrogen_is": "H on metal", "hydrogen": [{"nearest_O_Å": 2.632, "its_metals": "In at 1.79 Å (5 O)", "Bader_charge_e": -0.45}], "trapped_electrons": {"of_the_highest_filled_level": "In with 4 O has 21% (and gains 0.70 e), Zn with 3 O has 17% (and gains 0.39 e)", "closest_of_those_metals": "In–Zn at 2.67 Å, against 3.24 in the perfect film"}, "from_the_chosen_site_Å": 1.45, "film's_change": {"furthest_move": "Zn by 0.61 Å", "move_over_0.5_Å": "1 Zn", "bonds_made": "1 Zn–O"}, "atoms_within_3.5_Å_xyz": "H 0.00 0.00 0.00; In -1.78 -0.02 -0.17; Ga 1.98 0.74 0.65; O 1.61 1.95 -0.73; O 2.53 -0.58 -0.59; O -1.40 2.36 0.05; O 1.03 1.59 1.99; In -0.26 -0.21 2.73; O -1.66 -0.56 -2.25; O -2.24 0.46 2.08; O -2.48 -1.89 0.63; In -0.28 2.69 -1.69; O -0.06 -3.05 -0.96; In 2.22 0.51 -2.37; Zn 1.52 -2.08 2.06; O 0.42 1.36 -3.12", "H's_wavenumbers_cm⁻¹": [1520, 693, 601], "trapped_electrons'_Kohn–Sham_level_eV": {"r²SCAN": -0.16, "HSE06": -0.77, "DD-PBE0": -1.62, "HISS": -1.27, "HSE06, relaxed": -0.82}, "formation_energy_eV": {"r²SCAN": 4.46, "HSE06": 4.09, "DD-PBE0": 3.73, "HISS": 4.14, "HSE06, relaxed": 4.05}, "of_which_the_images'_correction_in_r²SCAN_eV": 0.1, "to_add_for_a_free_energy_eV": {"note": "Those two gases can't be in equilibrium together. In H₂, water sets a far lower potential for O, which wasn't calculated."}}], "level_(+1/−1)_from_the_conduction_edge_eV": {"r²SCAN": 0.7, "HSE06": 0.54, "DD-PBE0": 0.16, "HISS": 0.34, "HSE06, relaxed": 0.5}, "stable_charge_at_the_conduction_edge,_before_any_hop": {"r²SCAN": "+1", "HSE06": "+1", "DD-PBE0": "+1", "HISS": "+1", "HSE06, relaxed": "+1"}, "those_methods_agree_on_it": true, "formation_energy_of_this_site's_vacancy_with_no_H,_before_any_settling_elsewhere,_by_charge_eV": {"+2": {"r²SCAN": 3.13, "HSE06": 3.28, "DD-PBE0": 4.11, "HISS": 4.18, "HSE06, relaxed": 3.35}, "0": {"r²SCAN": 3.5, "HSE06": 3.31, "DD-PBE0": 3.38, "HISS": 3.77, "HSE06, relaxed": 3.32}}, "energy_of_filling_it_from_H₂,_for_each_H,_with_electrons_at_the_conduction_edge_eV": {"from charge 0 to +1": {"r²SCAN": -0.43, "HSE06": -0.31, "DD-PBE0": 0.03, "HISS": -0.31, "HSE06, relaxed": -0.27}, "from charge +2 to +1": {"r²SCAN": -0.06, "HSE06": -0.28, "DD-PBE0": -0.71, "HISS": -0.73, "HSE06, relaxed": -0.3}}, "notes": ["At charge 0, in r²SCAN, HSE06 and relaxed HSE06, the highest filled level lies over the conduction edge or within 0.6 eV of it, so in a larger cell the band may take its electrons.", "At charge −1, in r²SCAN, the highest filled level lies over the conduction edge or within 0.3 eV of it, so in a larger cell the band may take its electrons.", "At charge −1, a start whose charge was trapped further off, and so doesn't count as this defect's, lay 0.2 eV lower in the search."], "note_on_the_runs": "A run of rough relaxations has up to four, with the time of all and the steps of the longest.", "run_times": ["rough r²SCAN relaxations of a search, in our DFT code, 38 runs (168 atoms): 65 to 3,214 s each on 4 vCPUs (AMD EPYC, Intel Xeon).", "relaxations with a learned potential, and not DFT, 2 runs (168 atoms): 7 to 9 s each on one shared H100.", "rough r²SCAN relaxations of a search, in our DFT code, 8 runs (168 atoms): 51 to 572 s each on 8 vCPUs (AMD EPYC).", "r²SCAN relaxation and single point, in our DFT code, 6 runs (168 atoms): 148 to 531 s each on 8 vCPUs (AMD EPYC, Intel Xeon).", "single points in HSE06, DD-PBE0, HISS, with the search for lower states, in our DFT code, 4 runs (168 atoms): 41 to 158 s each on one H100.", "HSE06 relaxation and single point, in our DFT code, 2 runs (168 atoms): 28 to 32 s each on one H200.", "r²SCAN force constants by finite differences, in our DFT code, 3 runs (168 atoms): 225 to 388 s each on 8 vCPUs (AMD EPYC, Intel Xeon).", "HSE06 relaxation and single point, in our DFT code, 2 runs (168 atoms): 32 to 68 s each on one H100.", "the molecule O₂ in each method, in our DFT code (2 atoms): 231 s on 8 vCPUs (AMD EPYC).", "the molecule H₂ in each method, in our DFT code (2 atoms): 114 s on 8 vCPUs (AMD EPYC).", "single points in r²SCAN, HSE06, DD-PBE0, HISS, with the search for lower states, in our DFT code (168 atoms): 114 s on one H200.", "single points in HSE06, with the search for lower states, in our DFT code (168 atoms): 34 s on one H200."]}